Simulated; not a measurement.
{"formula": "TiSnTe3", "space_group": "Pnma", "property": "Mössbauer parameters", "of": {"nucleus": "119Sn"}, "method": {"name": "r²SCAN+rVV10", "program": "dft", "known_error": "In our tests its isomer shifts missed 27 measured ones by 0.12 mm/s on average, and its splittings were typically a quarter off, and too large for tin(II)."}, "notes": ["The parameters are for atoms at rest. Velocities are for the γ ray of 23.87 keV. The splitting has the sign of eQVzz, for the excited level's tabulated quadrupole moment Q of −132 mb (Stone, IAEA, INDC(NDS)-0833, 2021).", "The isomer shift is against CaSnO₃ or SnO₂, from the density at the nucleus by a straight line that is fitted to the measured shifts of 27 sites. How well it ranks similar crystals hasn't been tested.", "Spin–orbit coupling is left out, which can move the gradients at and beside Sn and Te. In our tests it moved some heavy elements' by next to nothing, and Bi's in Bi₂Se₃ by over half.", "The remaining notes are on the crystal's structure and ground state.", "The ground state's band edges weren't searched for again with spin–orbit coupling, so its gap with that may be too wide. The ground state's two gaps alone don't show whether spin–orbit coupling has inverted the bands."], "caution": "The crystal's structure or ground state is in some doubt; see the notes after the results.", "structure": {"cell": {"a": 9.984, "b": 3.991, "c": 15.214}, "sites": [["Ti", "4c", 0.1533, 0.25, 0.0461], ["Sn", "4c", 0.0512, 0.25, 0.6602], ["Te", "4c", 0.0163, 0.25, 0.8896], ["Te", "4c", 0.1749, 0.25, 0.4828], ["Te", "4c", 0.2567, 0.25, 0.2171]], "relaxed_in": "r²SCAN+rVV10", "starting_structure": "a calculated one from the Alexandria database"}, "values": {"sites": {"Sn": {"isomer_shift_mm_per_s": 3.22, "quadrupole_splitting_mm_per_s": 0.59, "Vzz_1e21_V_per_m2": -6.66, "asymmetry": 0.69, "Vzz_axis": "at 44° to its shortest bond (to Te)"}}}, "ground_state": {"method": "r²SCAN+rVV10", "program": "dft", "energy_above_hull_meV_per_atom": 40, "magnetic_order": "none"}, "notes_on_the_results": {"notes": ["By Löwdin's projections, Sn's valence shell holds 1.82 s and 2.01 p electrons, of which the p orbital along the axis of Vzz holds 0.74 electrons, and the two across it 0.64 each on average. These counts move charge from anions to cations, so they compare only between sites with like neighbours, and to about 0.03 electron. In our tests an imbalance of under 0.2 electron followed the gradient poorly. In a few test crystals an s electron was worth about +3.6 mm/s of shift, and a p electron −0.4.", "The remaining notes are on the crystal's structure and ground state.", "The ground state's bands, in r²SCAN+rVV10, touch or overlap only slightly, and that functional can close a real gap."]}, "run_times": {"this_property": ["r²SCAN+rVV10 single point with electric field gradients, 2 runs (20 atoms): 34 s (168 k-points) and 76 s (330 k-points) on 16 vCPUs (Intel Xeon).", "r²SCAN+rVV10 single point (20 atoms, 168 k-points): 69 s on 16 vCPUs (Intel Xeon).", "Together these used 48 vCPU-minutes."]}}